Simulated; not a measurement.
{"material": "amorphous Al₀.₈Si₀.₂O₁.₆ on 4H-SiC", "family": "amorphous insulators on GaN and silicon carbide", "design": {"channel": "4H-SiC", "host": "Al", "guest": "Si", "share": 0.2, "nitrogen": 0}, "what": "one cell of amorphous Al₀.₈Si₀.₂O₁.₆", "formula": "Al36O72Si9", "method": "Quenched from the melt with the learned potential PET-MAD, which also gave the vibrations, and relaxed with its cell in r²SCAN (our DFT code). The gap with vibrations is from one snapshot, so its difference from the gap at rest is noisy. A gap is at Γ. It passes over one filled level for every 20 anions, and up to as many empty ones that are spread over fewer than ten atoms. Our DFT code is version 0.2.0, and VASP is version 6.6.1, in our patched build r10. PET-MAD gives forces in two ways, as the gradient of its energy and by a quicker direct prediction, which needn't agree with it. This cell was quenched with the gradient, and the glasses in the method's own check against measurements with the direct forces. The optical permittivity is from r²SCAN in VASP.", "check_against_measurements": {"summary": "Barriers for holes were compared with 18 photoemission values from three groups, mostly of simple oxides on GaN. A change of insulator within one group's values was 0.63 eV off, against 1.03 eV for predicting no change, but among the metal oxides alone it was hardly better than predicting no change. Barriers for electrons failed the same check (1.6 eV off, no better than no change), and oxynitrides, the interface's own dipole and the other properties are unchecked.", "properties": {"barrier for holes": {"bar": "missed, with an error in a change of 0.63 eV, where 0.5 was allowed and predicting no change gives 1.03", "least_change_taken_as_resolved": "0.65 eV"}}, "failed": {"barrier for electrons": "an error in a change of 1.63 eV, against a bar of 0.50 and 1.60 for predicting no change"}}, "known_limit": "Against 12 measured cases on GaN and SiC, ten of this method's conduction edges were within about 0.8 eV, as often high as low. MgO's was about 3 eV too low, and that of an oxide of Al and Ti 1.5 eV too high. So a change in the barrier for electrons between insulators was no better than predicting none.", "caveats": ["By our own rule, a cell is partly crystallised if its cations' strongest Bragg peak is over half a perfect crystal's. Glassy ones have 0.15 to 0.4 of it, and some lie between.", "The hybrid's gaps of these glasses can miss those of real films by about 2 eV either way. Silica's is 9.9 eV against a measured 8.9 (Afanas'ev and Stesmans, 2000), and MgO's barriers on GaN are 2.3 eV for holes and 0.1 for electrons, against a measured 1.2 and 2.8 (Supardan and colleagues, 2019)."], "quench_ps": 13.8, "partly_crystallised": false, "density_g_cm3": 2.864, "optical_permittivity_zz": 2.6, "gap_ev": {"r2scan": 4.502, "hse06": 5.595, "dielectric_dependent_pbe0": 7.711, "dielectric_dependent_pbe0_with_vibrations": 7.385}, "cations": {"Al": {"anions_around": 4.583, "median_bond_angstrom": 1.809}, "Si": {"anions_around": 4.0, "median_bond_angstrom": 1.627}}, "largest_force_left_ev_angstrom": 0.033, "structure_from_learned_potential": {"lattice_angstrom": [[11.169, 0.0, 0.0], [0.0, 11.169, 0.0], [0.0, 0.0, 11.169]], "sites_fractional": [["O", 0.355, 0.0366, 0.4087], ["Al", 0.9092, 0.4801, 0.0477], ["O", 0.4995, 0.7002, 0.9084], ["O", 0.742, 0.8013, 0.9399], ["Al", 0.6585, 0.6705, 0.9738], ["O", 0.3727, 0.5255, 0.298], ["Al", 0.7718, 0.4188, 0.8615], ["O", 0.7479, 0.0161, 0.4594], ["O", 0.5646, 0.866, 0.0862], ["Al", 0.8099, 0.4568, 0.5436], ["O", 0.2178, 0.7335, 0.261], ["O", 0.4143, 0.8428, 0.7136], ["O", 0.1513, 0.0917, 0.4258], ["O", 0.9613, 0.9806, 0.5615], ["O", 0.4637, 0.7657, 0.2861], ["O", 0.723, 0.5868, 0.5296], ["O", 0.9434, 0.8344, 0.185], ["O", 0.005, 0.443, 0.1601], ["Al", 0.0962, 0.2012, 0.8896], ["Al", 0.9734, 0.4617, 0.3218], ["O", 0.3595, 0.2489, 0.9468], ["O", 0.9733, 0.1818, 0.805], ["O", 0.3342, 0.4584, 0.5585], ["O", 0.8089, 0.9044, 0.6771], ["O", 0.2891, 0.6452, 0.7029], ["Al", 0.0366, 0.6069, 0.5512], ["Si", 0.4295, 0.5908, 0.9783], ["O", 0.1154, 0.7707, 0.6172], ["Al", 0.6574, 0.5818, 0.7003], ["Al", 0.1097, 0.839, 0.1927], ["O", 0.932, 0.034, 0.3128], ["Al", 0.4441, 0.8941, 0.4003], ["O", 0.3828, 0.3229, 0.3903], ["Al", 0.6126, 0.7952, 0.2248], ["Al", 0.6646, 0.9667, 0.9927], ["O", 0.3623, 0.4889, 0.9013], ["O", 0.9157, 0.6416, 0.0553], ["Al", 0.2681, 0.8394, 0.6506], ["O", 0.2318, 0.988, 0.6243], ["Si", 0.8156, 0.0172, 0.5815], ["O", 0.175, 0.9809, 0.1957], ["O", 0.349, 0.9112, 0.9758], ["O", 0.537, 0.2743, 0.6192], ["Al", 0.4508, 0.8495, 0.867], ["O", 0.8931, 0.6092, 0.311], ["Al", 0.6285, 0.4256, 0.118], ["O", 0.6483, 0.7435, 0.7064], ["Al", 0.1043, 0.105, 0.1034], ["O", 0.5788, 0.9347, 0.8535], ["Al", 0.406, 0.3073, 0.551], ["Al", 0.8248, 0.146, 0.8209], ["O", 0.7624, 0.4169, 0.0402], ["O", 0.165, 0.6146, 0.4506], ["O", 0.1348, 0.4146, 0.329], ["O", 0.5627, 0.0906, 0.0441], ["Al", 0.4646, 0.3932, 0.2806], ["Al", 0.5267, 0.7883, 0.6147], ["O", 0.2042, 0.8358, 0.8137], ["O", 0.0812, 0.8459, 0.3781], ["O", 0.9801, 0.7672, 0.8006], ["O", 0.1159, 0.8248, 0.0254], ["O", 0.7231, 0.2703, 0.8282], ["Al", 0.4829, 0.989, 0.1391], ["Si", 0.7255, 0.3176, 0.3477], ["O", 0.7594, 0.4323, 0.691], ["O", 0.3775, 0.1016, 0.1718], ["O", 0.1695, 0.2004, 0.2195], ["Si", 0.3976, 0.5726, 0.6354], ["O", 0.955, 0.4815, 0.4899], ["O", 0.6286, 0.4221, 0.2864], ["Al", 0.6832, 0.2767, 0.66], ["Al", 0.2586, 0.0909, 0.2848], ["Al", 0.1313, 0.3446, 0.1666], ["O", 0.1725, 0.3517, 0.8539], ["O", 0.7328, 0.3278, 0.4947], ["O", 0.2943, 0.2066, 0.5806], ["O", 0.7512, 0.9826, 0.1756], ["O", 0.963, 0.0426, 0.081], ["O", 0.9304, 0.4399, 0.8939], ["Al", 0.9601, 0.8302, 0.6519], ["Al", 0.805, 0.6831, 0.4325], ["Al", 0.3588, 0.6653, 0.2258], ["Si", 0.1903, 0.7539, 0.4092], ["O", 0.548, 0.8937, 0.5101], ["O", 0.9181, 0.7197, 0.54], ["O", 0.6718, 0.1941, 0.3027], ["Si", 0.2079, 0.9112, 0.9383], ["O", 0.4997, 0.3295, 0.1373], ["O", 0.1605, 0.0521, 0.9455], ["O", 0.3029, 0.8167, 0.4731], ["O", 0.0745, 0.2479, 0.0358], ["O", 0.7782, 0.0188, 0.8933], ["O", 0.8549, 0.3569, 0.3067], ["O", 0.5114, 0.5208, 0.7088], ["Al", 0.4488, 0.1993, 0.0629], ["Al", 0.6875, 0.0408, 0.3194], ["Al", 0.714, 0.8665, 0.7994], ["Al", 0.0692, 0.4731, 0.8293], ["O", 0.5519, 0.5378, 0.0407], ["O", 0.3468, 0.6527, 0.0751], ["O", 0.74, 0.7781, 0.325], ["O", 0.4621, 0.6635, 0.5445], ["O", 0.7804, 0.1373, 0.658], ["O", 0.0666, 0.5485, 0.6927], ["O", 0.1123, 0.6075, 0.9038], ["Al", 0.842, 0.7046, 0.1925], ["Al", 0.0069, 0.721, 0.9505], ["O", 0.2495, 0.4075, 0.0857], ["O", 0.6944, 0.6802, 0.1348], ["Al", 0.2648, 0.4626, 0.4052], ["Si", 0.2628, 0.0812, 0.5236], ["Al", 0.1413, 0.6852, 0.7619], ["Al", 0.0318, 0.9921, 0.421], ["Si", 0.2883, 0.3739, 0.9518], ["Si", 0.8955, 0.9783, 0.1859], ["O", 0.708, 0.566, 0.8586], ["O", 0.5498, 0.9649, 0.287]]}, "structure_after_r2scan": {"lattice_angstrom": [[11.106, 0.244, -0.124], [0.244, 11.235, -0.188], [-0.124, -0.188, 11.049]], "sites_fractional": [["O", 0.3502, 0.0397, 0.4129], ["Al", 0.9121, 0.4859, 0.044], ["O", 0.4957, 0.6945, 0.9074], ["O", 0.7456, 0.8025, 0.94], ["Al", 0.6593, 0.677, 0.9741], ["O", 0.3759, 0.5262, 0.2962], ["Al", 0.7763, 0.4197, 0.8599], ["O", 0.736, 0.0143, 0.4544], ["O", 0.5647, 0.8564, 0.082], ["Al", 0.8139, 0.4527, 0.5415], ["O", 0.2181, 0.7346, 0.2667], ["O", 0.4103, 0.8413, 0.7142], ["O", 0.1418, 0.0961, 0.4328], ["O", 0.9538, 0.9785, 0.563], ["O", 0.4629, 0.7648, 0.2856], ["O", 0.7277, 0.5861, 0.5282], ["O", 0.9432, 0.8378, 0.1853], ["O", 0.0056, 0.4449, 0.1591], ["Al", 0.0947, 0.2023, 0.889], ["Al", 0.974, 0.4578, 0.3196], ["O", 0.362, 0.2402, 0.942], ["O", 0.9698, 0.1727, 0.8066], ["O", 0.338, 0.459, 0.5548], ["O", 0.8019, 0.9002, 0.6716], ["O", 0.2958, 0.6356, 0.7161], ["Al", 0.0381, 0.5989, 0.546], ["Si", 0.4297, 0.5867, 0.9765], ["O", 0.1222, 0.7826, 0.621], ["Al", 0.6616, 0.5814, 0.7009], ["Al", 0.1101, 0.8423, 0.1998], ["O", 0.9232, 0.0397, 0.3147], ["Al", 0.4429, 0.8972, 0.3994], ["O", 0.3882, 0.3226, 0.3808], ["Al", 0.6104, 0.7936, 0.2249], ["Al", 0.6658, 0.9614, 0.9975], ["O", 0.3655, 0.4787, 0.9027], ["O", 0.9218, 0.6452, 0.055], ["Al", 0.2633, 0.8582, 0.6546], ["O", 0.2326, 0.0079, 0.6366], ["Si", 0.8054, 0.0121, 0.5786], ["O", 0.1727, 0.9826, 0.1994], ["O", 0.3522, 0.9115, 0.9925], ["O", 0.5411, 0.2713, 0.6101], ["Al", 0.4487, 0.8446, 0.8698], ["O", 0.8953, 0.6079, 0.3121], ["Al", 0.6341, 0.4222, 0.1138], ["O", 0.6467, 0.7411, 0.7069], ["Al", 0.0951, 0.1088, 0.106], ["O", 0.5731, 0.9288, 0.8564], ["Al", 0.4081, 0.307, 0.5428], ["Al", 0.8207, 0.1418, 0.8227], ["O", 0.7693, 0.4178, 0.0366], ["O", 0.1671, 0.6191, 0.4525], ["O", 0.1388, 0.4174, 0.329], ["O", 0.5558, 0.0793, 0.0469], ["Al", 0.4705, 0.3928, 0.2764], ["Al", 0.5216, 0.7837, 0.6129], ["O", 0.2125, 0.8391, 0.8219], ["O", 0.0785, 0.8518, 0.3806], ["O", 0.9853, 0.7737, 0.8018], ["O", 0.1177, 0.827, 0.0305], ["O", 0.7244, 0.2746, 0.8266], ["Al", 0.4645, 0.9772, 0.1232], ["Si", 0.7321, 0.3133, 0.3424], ["O", 0.7642, 0.431, 0.689], ["O", 0.3707, 0.1038, 0.1704], ["O", 0.1583, 0.2022, 0.2264], ["Si", 0.4013, 0.5693, 0.6376], ["O", 0.9582, 0.4747, 0.4888], ["O", 0.6338, 0.4213, 0.2842], ["Al", 0.6865, 0.2783, 0.6562], ["Al", 0.2562, 0.0943, 0.2855], ["Al", 0.1334, 0.3448, 0.1661], ["O", 0.1711, 0.3487, 0.8535], ["O", 0.7401, 0.3238, 0.4913], ["O", 0.2919, 0.219, 0.5758], ["O", 0.7462, 0.98, 0.1679], ["O", 0.9557, 0.0464, 0.0822], ["O", 0.9359, 0.4448, 0.8885], ["Al", 0.961, 0.8316, 0.6521], ["Al", 0.8047, 0.6822, 0.4344], ["Al", 0.359, 0.6641, 0.2255], ["Si", 0.1893, 0.7581, 0.4173], ["O", 0.5468, 0.8873, 0.5123], ["O", 0.9232, 0.7173, 0.54], ["O", 0.6739, 0.1935, 0.2949], ["Si", 0.2075, 0.912, 0.9507], ["O", 0.5071, 0.3269, 0.1311], ["O", 0.1586, 0.0521, 0.9525], ["O", 0.3011, 0.8258, 0.4792], ["O", 0.0704, 0.2499, 0.0359], ["O", 0.7698, 0.0178, 0.8901], ["O", 0.8605, 0.3505, 0.3021], ["O", 0.5204, 0.5165, 0.7074], ["Al", 0.4483, 0.1952, 0.066], ["Al", 0.6765, 0.0408, 0.3117], ["Al", 0.712, 0.8674, 0.798], ["Al", 0.0737, 0.4788, 0.8262], ["O", 0.5527, 0.5367, 0.0441], ["O", 0.3429, 0.6525, 0.0722], ["O", 0.7411, 0.7803, 0.3271], ["O", 0.4577, 0.658, 0.5449], ["O", 0.7749, 0.1336, 0.6581], ["O", 0.0735, 0.5536, 0.6903], ["O", 0.1175, 0.6114, 0.904], ["Al", 0.8463, 0.7077, 0.1949], ["Al", 0.0083, 0.7245, 0.9522], ["O", 0.2531, 0.3991, 0.0871], ["O", 0.6997, 0.6789, 0.1343], ["Al", 0.2701, 0.4663, 0.4011], ["Si", 0.2574, 0.091, 0.5283], ["Al", 0.1502, 0.6886, 0.763], ["Al", 0.0255, 0.9985, 0.4252], ["Si", 0.2917, 0.3678, 0.9501], ["Si", 0.8914, 0.9813, 0.1847], ["O", 0.7119, 0.5686, 0.8605], ["O", 0.5416, 0.9623, 0.2816]]}, "run_times": ["r²SCAN and HSE06 on the channel's crystal in our DFT code (8 atoms): 8 s on 16 vCPUs (Intel Xeon).", "melt and quench of the insulator on the channel with PET-MAD, 10 runs (297 atoms): 975 to 6,351 s each on 16 vCPUs (AMD EPYC, Intel Xeon).", "r²SCAN relaxation of the stack in our DFT code, 10 runs (393 atoms): 176 to 672 s each on 16 vCPUs (AMD EPYC, Intel Xeon).", "melt, quench and vibrations of the glass with PET-MAD, on its energy's gradient, 6 runs (117 atoms): 5,749 to 5,872 s each on 4 vCPUs (AMD EPYC).", "r²SCAN relaxation of the glass in our DFT code, 6 runs (117 atoms): 71 to 146 s each on 16 vCPUs (AMD EPYC).", "levels of the glass in our DFT code, once with HSE06 and twice with dielectric-dependent PBE0, 6 runs (117 atoms): 137 to 496 s each on 16 vCPUs (AMD EPYC, Intel Xeon)."]}